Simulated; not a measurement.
{"material": "amorphous Hf₀.₅Si₀.₅O₁.₇₁N₀.₁₉ on GaN", "family": "amorphous insulators on GaN and silicon carbide", "design": {"channel": "GaN", "host": "Hf", "guest": "Si", "share": 0.5, "nitrogen": 0.1}, "what": "one periodic stack of amorphous Hf₀.₅Si₀.₅O₁.₇₁N₀.₁₉ and GaN(0001), with two interfaces", "formula": "Ga120Hf19H18N128O73Si19", "method": "Quenched from the melt with the learned potential PET-MAD, and partly relaxed in r²SCAN with the channel's inner planes held. The barriers use this stack's line-up, HSE06 edges for the channel, and dielectric-dependent PBE0 edges for the vibrating glass. The channel is two mirrored halves, whose backs are capped with hydrogen and face each other across a gap.", "check_against_measurements": {"summary": "Barriers for holes were compared with 18 photoemission values from three groups, mostly of simple oxides on GaN. A change of insulator within one group's values was 0.63 eV off, against 1.03 eV for predicting no change, but among the metal oxides alone it was hardly better than predicting no change. Barriers for electrons failed the same check (1.6 eV off, no better than no change), and oxynitrides, the interface's own dipole and the other properties are unchecked.", "properties": {"barrier for holes": {"bar": "missed, with an error in a change of 0.63 eV, where 0.5 was allowed and predicting no change gives 1.03", "least_change_taken_as_resolved": "0.65 eV"}}, "failed": {"barrier for electrons": "an error in a change of 1.63 eV, against a bar of 0.50 and 1.60 for predicting no change"}}, "known_limit": "Against 12 measured cases on GaN and SiC, ten of this method's conduction edges were within about 0.8 eV, as often high as low. MgO's was about 3 eV too low, and that of an oxide of Al and Ti 1.5 eV too high. So a change in the barrier for electrons between insulators was no better than predicting none.", "caveats": ["By our own rule, a cell is partly crystallised if its cations' strongest Bragg peak is over half a perfect crystal's. Glassy ones have 0.15 to 0.4 of it, and some lie between.", "The hybrid's gaps of these glasses can miss those of real films by about 2 eV either way. Silica's is 9.9 eV against a measured 8.9 (Afanas'ev and Stesmans, 2000), and MgO's barriers on GaN are 2.3 eV for holes and 0.1 for electrons, against a measured 1.2 and 2.8 (Supardan and colleagues, 2019)."], "against_photoemission": "This very pair wasn't compared. In the check's HfO₂ on GaN, the barrier for holes is 0.31 eV above the median of 2 series of measurements (whose values span 1.3 eV). In the check's SiO₂ on GaN, the barrier for holes is within 0.1 eV of the median of 2 series of measurements (whose values span 1.2 eV). Nitrogen moves the valence edge, and this design may miss by another amount.", "quench_ps": 13.8, "partly_crystallised": false, "strongest_bragg_peak_of_the_cations": 0.183, "barriers_ev": {"electrons": 2.174, "holes": 1.022}, "r2scan_gap_at_one_k_point_ev": 1.755, "largest_force_left_ev_angstrom": 0.083, "structure_from_learned_potential": {"lattice_angstrom": [[9.567, 5.524, 0.0], [-9.567, 5.524, 0.0], [0.0, 0.0, 46.751]], "sites_fractional": [["Ga", 0.9972, 0.4971, 0.5985], ["Ga", 0.159, 0.827, 0.6023], ["Ga", 0.9918, 0.9934, 0.6002], ["Ga", 0.1618, 0.3302, 0.6006], ["Ga", 0.3273, 0.6621, 0.6018], ["Ga", 0.332, 0.1662, 0.5985], ["Ga", 0.4943, 0.492, 0.6002], ["Ga", 0.659, 0.8325, 0.6019], ["Ga", 0.4936, 0.9972, 0.5965], ["Ga", 0.6696, 0.3353, 0.5963], ["Ga", 0.8304, 0.6626, 0.601], ["Ga", 0.8261, 0.1598, 0.5995], ["N", 0.1631, 0.6646, 0.5866], ["N", 0.3254, 0.9954, 0.5867], ["N", 0.163, 0.1631, 0.5872], ["N", 0.3286, 0.4941, 0.5864], ["N", 0.4913, 0.8291, 0.5858], ["N", 0.499, 0.3316, 0.5849], ["N", 0.6623, 0.6648, 0.5883], ["N", 0.8254, 0.9946, 0.5858], ["N", 0.6635, 0.1628, 0.5849], ["N", 0.8344, 0.501, 0.5844], ["N", 0.9955, 0.8294, 0.587], ["N", 0.9935, 0.3272, 0.5866], ["Ga", 0.1671, 0.6671, 0.545], ["Ga", 0.3314, 0.9988, 0.5445], ["Ga", 0.1659, 0.1665, 0.545], ["Ga", 0.3328, 0.4995, 0.545], ["Ga", 0.499, 0.8318, 0.5445], ["Ga", 0.4997, 0.3339, 0.5438], ["Ga", 0.6664, 0.6668, 0.5457], ["Ga", 0.8319, 0.9988, 0.5446], ["Ga", 0.667, 0.1662, 0.5436], ["Ga", 0.8342, 0.5011, 0.5436], ["Ga", 0.9996, 0.8326, 0.5452], ["Ga", 0.9993, 0.3325, 0.5446], ["N", 0.0, 0.5, 0.5309], ["N", 0.1667, 0.8333, 0.5309], ["N", 0.0, 0.0, 0.5309], ["N", 0.1667, 0.3333, 0.5309], ["N", 0.3333, 0.6667, 0.5309], ["N", 0.3333, 0.1667, 0.5309], ["N", 0.5, 0.5, 0.5309], ["N", 0.6667, 0.8333, 0.5309], ["N", 0.5, 0.0, 0.5309], ["N", 0.6667, 0.3333, 0.5309], ["N", 0.8333, 0.6667, 0.5309], ["N", 0.8333, 0.1667, 0.5309], ["Ga", 0.0, 0.5, 0.489], ["Ga", 0.1667, 0.8333, 0.489], ["Ga", 0.0, 0.0, 0.489], ["Ga", 0.1667, 0.3333, 0.489], ["Ga", 0.3333, 0.6667, 0.489], ["Ga", 0.3333, 0.1667, 0.489], ["Ga", 0.5, 0.5, 0.489], ["Ga", 0.6667, 0.8333, 0.489], ["Ga", 0.5, 0.0, 0.489], ["Ga", 0.6667, 0.3333, 0.489], ["Ga", 0.8333, 0.6667, 0.489], ["Ga", 0.8333, 0.1667, 0.489], ["N", 0.1667, 0.6667, 0.4754], ["N", 0.3333, 1.0, 0.4754], ["N", 0.1667, 0.1667, 0.4754], ["N", 0.3333, 0.5, 0.4754], ["N", 0.5, 0.8333, 0.4754], ["N", 0.5, 0.3333, 0.4754], ["N", 0.6667, 0.6667, 0.4754], ["N", 0.8333, 1.0, 0.4754], ["N", 0.6667, 0.1667, 0.4754], ["N", 0.8333, 0.5, 0.4754], ["N", 0.0, 0.8333, 0.4754], ["N", 1.0, 0.3333, 0.4754], ["Ga", 0.1667, 0.6667, 0.4335], ["Ga", 0.3333, 1.0, 0.4335], ["Ga", 0.1667, 0.1667, 0.4335], ["Ga", 0.3333, 0.5, 0.4335], ["Ga", 0.5, 0.8333, 0.4335], ["Ga", 0.5, 0.3333, 0.4335], ["Ga", 0.6667, 0.6667, 0.4335], ["Ga", 0.8333, 1.0, 0.4335], ["Ga", 0.6667, 0.1667, 0.4335], ["Ga", 0.8333, 0.5, 0.4335], ["Ga", 0.0, 0.8333, 0.4335], ["Ga", 1.0, 0.3333, 0.4335], ["N", 0.0, 0.5, 0.4198], ["N", 0.1667, 0.8333, 0.4198], ["N", 0.0, 0.0, 0.4198], ["N", 0.1667, 0.3333, 0.4198], ["N", 0.3333, 0.6667, 0.4198], ["N", 0.3333, 0.1667, 0.4198], ["N", 0.5, 0.5, 0.4198], ["N", 0.6667, 0.8333, 0.4198], ["N", 0.5, 0.0, 0.4198], ["N", 0.6667, 0.3333, 0.4198], ["N", 0.8333, 0.6667, 0.4198], ["N", 0.8333, 0.1667, 0.4198], ["Ga", 0.0, 0.5, 0.3779], ["Ga", 0.1667, 0.8333, 0.3779], ["Ga", 0.0, 0.0, 0.3779], ["Ga", 0.1667, 0.3333, 0.3779], ["Ga", 0.3333, 0.6667, 0.3779], ["Ga", 0.3333, 0.1667, 0.3779], ["Ga", 0.5, 0.5, 0.3779], ["Ga", 0.6667, 0.8333, 0.3779], ["Ga", 0.5, 0.0, 0.3779], ["Ga", 0.6667, 0.3333, 0.3779], ["Ga", 0.8333, 0.6667, 0.3779], ["Ga", 0.8333, 0.1667, 0.3779], ["N", 0.1667, 0.6667, 0.3642], ["N", 0.3333, 1.0, 0.3642], ["N", 0.1667, 0.1667, 0.3642], ["N", 0.3333, 0.5, 0.3642], ["N", 0.5, 0.8333, 0.3642], ["N", 0.5, 0.3333, 0.3642], ["N", 0.6667, 0.6667, 0.3642], ["N", 0.8333, 1.0, 0.3642], ["N", 0.6667, 0.1667, 0.3642], ["N", 0.8333, 0.5, 0.3642], ["N", 0.0, 0.8333, 0.3642], ["N", 1.0, 0.3333, 0.3642], ["H", 0.3333, 1.0, 0.3424], ["H", 0.1667, 0.1667, 0.3424], ["H", 0.3333, 0.5, 0.3424], ["H", 0.5, 0.8333, 0.3424], ["H", 0.6667, 0.6667, 0.3424], ["H", 0.6667, 0.1667, 0.3424], ["H", 0.8333, 0.5, 0.3424], ["H", 0.0, 0.8333, 0.3424], ["H", 1.0, 0.3333, 0.3424], ["Ga", 0.004, 0.5021, 0.0012], ["Ga", 0.1657, 0.8313, 0.9986], ["Ga", 0.9987, 0.9992, 0.9995], ["Ga", 0.1655, 0.3327, 0.0003], ["Ga", 0.3379, 0.6724, 0.0007], ["Ga", 0.3318, 0.1631, 0.9994], ["Ga", 0.497, 0.4997, 0.9987], ["Ga", 0.6635, 0.8357, 0.0022], ["Ga", 0.508, 0.0026, 0.0018], ["Ga", 0.6648, 0.3374, 0.004], ["Ga", 0.8302, 0.6651, 0.9973], ["Ga", 0.8317, 0.1756, 0.9981], ["N", 0.1664, 0.6682, 0.0139], ["N", 0.3343, 0.9952, 0.0128], ["N", 0.1651, 0.1644, 0.0132], ["N", 0.332, 0.5015, 0.0131], ["N", 0.5019, 0.8354, 0.0159], ["N", 0.493, 0.3319, 0.0144], ["N", 0.6655, 0.6671, 0.0136], ["N", 0.8337, 0.0074, 0.0122], ["N", 0.6699, 0.1731, 0.0155], ["N", 0.8383, 0.5056, 0.0132], ["N", 0.0001, 0.8316, 0.0127], ["N", 0.9996, 0.3356, 0.0143], ["Ga", 0.1668, 0.6673, 0.0556], ["Ga", 0.3333, 0.999, 0.0551], ["Ga", 0.1665, 0.1662, 0.0551], ["Ga", 0.3336, 0.5002, 0.0551], ["Ga", 0.5003, 0.8334, 0.0567], ["Ga", 0.4979, 0.333, 0.0558], ["Ga", 0.6666, 0.6661, 0.0552], ["Ga", 0.8339, 0.0019, 0.0549], ["Ga", 0.6679, 0.1672, 0.0563], ["Ga", 0.835, 0.502, 0.0555], ["Ga", 0.0, 0.8326, 0.0548], ["Ga", 0.9996, 0.3333, 0.0557], ["N", 0.0, 0.5, 0.0692], ["N", 0.1667, 0.8333, 0.0692], ["N", 0.0, 0.0, 0.0692], ["N", 0.1667, 0.3333, 0.0692], ["N", 0.3333, 0.6667, 0.0692], ["N", 0.3333, 0.1667, 0.0692], ["N", 0.5, 0.5, 0.0692], ["N", 0.6667, 0.8333, 0.0692], ["N", 0.5, 0.0, 0.0692], ["N", 0.6667, 0.3333, 0.0692], ["N", 0.8333, 0.6667, 0.0692], ["N", 0.8333, 0.1667, 0.0692], ["Ga", 0.0, 0.5, 0.1111], ["Ga", 0.1667, 0.8333, 0.1111], ["Ga", 0.0, 0.0, 0.1111], ["Ga", 0.1667, 0.3333, 0.1111], ["Ga", 0.3333, 0.6667, 0.1111], ["Ga", 0.3333, 0.1667, 0.1111], ["Ga", 0.5, 0.5, 0.1111], ["Ga", 0.6667, 0.8333, 0.1111], ["Ga", 0.5, 0.0, 0.1111], ["Ga", 0.6667, 0.3333, 0.1111], ["Ga", 0.8333, 0.6667, 0.1111], ["Ga", 0.8333, 0.1667, 0.1111], ["N", 0.1667, 0.6667, 0.1248], ["N", 0.3333, 1.0, 0.1248], ["N", 0.1667, 0.1667, 0.1248], ["N", 0.3333, 0.5, 0.1248], ["N", 0.5, 0.8333, 0.1248], ["N", 0.5, 0.3333, 0.1248], ["N", 0.6667, 0.6667, 0.1248], ["N", 0.8333, 1.0, 0.1248], ["N", 0.6667, 0.1667, 0.1248], ["N", 0.8333, 0.5, 0.1248], ["N", 0.0, 0.8333, 0.1248], ["N", 1.0, 0.3333, 0.1248], ["Ga", 0.1667, 0.6667, 0.1667], ["Ga", 0.3333, 1.0, 0.1667], ["Ga", 0.1667, 0.1667, 0.1667], ["Ga", 0.3333, 0.5, 0.1667], ["Ga", 0.5, 0.8333, 0.1667], ["Ga", 0.5, 0.3333, 0.1667], ["Ga", 0.6667, 0.6667, 0.1667], ["Ga", 0.8333, 1.0, 0.1667], ["Ga", 0.6667, 0.1667, 0.1667], ["Ga", 0.8333, 0.5, 0.1667], ["Ga", 0.0, 0.8333, 0.1667], ["Ga", 1.0, 0.3333, 0.1667], ["N", 0.0, 0.5, 0.1804], ["N", 0.1667, 0.8333, 0.1804], ["N", 0.0, 0.0, 0.1804], ["N", 0.1667, 0.3333, 0.1804], ["N", 0.3333, 0.6667, 0.1804], ["N", 0.3333, 0.1667, 0.1804], ["N", 0.5, 0.5, 0.1804], ["N", 0.6667, 0.8333, 0.1804], ["N", 0.5, 0.0, 0.1804], ["N", 0.6667, 0.3333, 0.1804], ["N", 0.8333, 0.6667, 0.1804], ["N", 0.8333, 0.1667, 0.1804], ["Ga", 0.0, 0.5, 0.2222], ["Ga", 0.1667, 0.8333, 0.2222], ["Ga", 0.0, 0.0, 0.2222], ["Ga", 0.1667, 0.3333, 0.2222], ["Ga", 0.3333, 0.6667, 0.2222], ["Ga", 0.3333, 0.1667, 0.2222], ["Ga", 0.5, 0.5, 0.2222], ["Ga", 0.6667, 0.8333, 0.2222], ["Ga", 0.5, 0.0, 0.2222], ["Ga", 0.6667, 0.3333, 0.2222], ["Ga", 0.8333, 0.6667, 0.2222], ["Ga", 0.8333, 0.1667, 0.2222], ["N", 0.1667, 0.6667, 0.2359], ["N", 0.3333, 1.0, 0.2359], ["N", 0.1667, 0.1667, 0.2359], ["N", 0.3333, 0.5, 0.2359], ["N", 0.5, 0.8333, 0.2359], ["N", 0.5, 0.3333, 0.2359], ["N", 0.6667, 0.6667, 0.2359], ["N", 0.8333, 1.0, 0.2359], ["N", 0.6667, 0.1667, 0.2359], ["N", 0.8333, 0.5, 0.2359], ["N", 0.0, 0.8333, 0.2359], ["N", 1.0, 0.3333, 0.2359], ["H", 0.3333, 1.0, 0.2577], ["H", 0.1667, 0.1667, 0.2577], ["H", 0.3333, 0.5, 0.2577], ["H", 0.5, 0.8333, 0.2577], ["H", 0.6667, 0.6667, 0.2577], ["H", 0.6667, 0.1667, 0.2577], ["H", 0.8333, 0.5, 0.2577], ["H", 0.0, 0.8333, 0.2577], ["H", 1.0, 0.3333, 0.2577], ["O", 0.5264, 0.0495, 0.6389], ["O", 0.0105, 0.7999, 0.69], ["O", 0.7727, 0.5406, 0.7322], ["Hf", 0.4886, 0.6384, 0.6603], ["O", 0.7539, 0.3827, 0.9158], ["N", 0.5261, 0.747, 0.9012], ["Si", 0.828, 0.4791, 0.6499], ["Hf", 0.4971, 0.8614, 0.9348], ["O", 0.0766, 0.3592, 0.8231], ["Si", 0.6411, 0.9941, 0.652], ["O", 0.5098, 0.2201, 0.682], ["N", 0.8012, 0.667, 0.9565], ["Hf", 0.0203, 0.8388, 0.9258], ["Hf", 0.1406, 0.1181, 0.7233], ["N", 0.2573, 0.7101, 0.9107], ["O", 0.6785, 0.079, 0.9105], ["O", 0.8744, 0.0072, 0.8219], ["Hf", 0.635, 0.193, 0.9375], ["Si", 0.8208, 0.9382, 0.7569], ["Si", 0.9228, 0.0191, 0.8568], ["N", 0.6836, 0.3351, 0.6368], ["O", 0.9928, 0.3041, 0.7728], ["O", 0.9733, 0.4779, 0.7332], ["Hf", 0.6998, 0.7505, 0.8814], ["O", 0.9145, 0.8792, 0.867], ["Hf", 0.9831, 0.1432, 0.663], ["O", 0.7899, 0.0175, 0.8721], ["N", 0.3471, 0.7264, 0.9628], ["O", 0.9713, 0.4783, 0.6388], ["O", 0.0375, 0.3451, 0.9126], ["O", 0.4168, 0.158, 0.8306], ["Si", 0.9709, 0.3836, 0.8024], ["O", 0.2901, 0.103, 0.9625], ["Hf", 0.6343, 0.4756, 0.9358], ["O", 0.7094, 0.4314, 0.8495], ["O", 0.1953, 0.0018, 0.9128], ["O", 0.6075, 0.9356, 0.8092], ["O", 0.4155, 0.9511, 0.7414], ["O", 0.9741, 0.3108, 0.6863], ["O", 0.1974, 0.9959, 0.7432], ["O", 0.6609, 0.7598, 0.8394], ["O", 0.2941, 0.9252, 0.6876], ["O", 0.8277, 0.4854, 0.6848], ["O", 0.3393, 0.7371, 0.8591], ["Si", 0.7314, 0.1253, 0.8779], ["Si", 0.0886, 0.5828, 0.7573], ["Hf", 0.0772, 0.1654, 0.8044], ["O", 0.0215, 0.5393, 0.7893], ["O", 0.1379, 0.6522, 0.6841], ["O", 0.1209, 0.297, 0.7304], ["Si", 0.7087, 0.8722, 0.8143], ["O", 0.2343, 0.3191, 0.7812], ["Hf", 0.1736, 0.7462, 0.8705], ["O", 0.0391, 0.5395, 0.863], ["O", 0.126, 0.3101, 0.9623], ["O", 0.0642, 0.5151, 0.9567], ["O", 0.1521, 0.825, 0.6408], ["O", 0.2137, 0.5422, 0.7565], ["O", 0.6914, 0.5756, 0.896], ["O", 0.611, 0.003, 0.6859], ["Hf", 0.5436, 0.0106, 0.7785], ["Si", 0.5328, 0.2045, 0.6478], ["O", 0.7425, 0.0316, 0.75], ["O", 0.9514, 0.9408, 0.9613], ["Si", 0.0199, 0.346, 0.9463], ["O", 0.9627, 0.9958, 0.6379], ["O", 0.4782, 0.2453, 0.9226], ["O", 0.8308, 0.6196, 0.6392], ["O", 0.2082, 0.8984, 0.8447], ["Hf", 0.6241, 0.2502, 0.8292], ["O", 0.9902, 0.6967, 0.897], ["Si", 0.7924, 0.816, 0.9506], ["O", 0.592, 0.0297, 0.966], ["Si", 0.2596, 0.9089, 0.7584], ["O", 0.8277, 0.8383, 0.7329], ["N", 0.311, 0.6269, 0.6406], ["O", 0.8309, 0.8474, 0.9169], ["O", 0.1267, 0.7764, 0.9559], ["N", 0.6141, 0.8399, 0.641], ["O", 0.8207, 0.306, 0.8146], ["Hf", 0.3525, 0.3095, 0.6764], ["O", 0.3397, 0.2605, 0.7169], ["O", 0.1499, 0.7446, 0.7512], ["O", 0.7396, 0.2673, 0.7217], ["O", 0.1667, 0.0599, 0.8105], ["O", 0.4984, 0.4869, 0.9599], ["Si", 0.1967, 0.6762, 0.945], ["O", 0.3848, 0.1917, 0.6375], ["Hf", 0.9014, 0.2198, 0.7247], ["Si", 0.3604, 0.6643, 0.8876], ["O", 0.855, 0.2881, 0.8737], ["O", 0.6579, 0.3455, 0.9654], ["O", 0.5988, 0.1947, 0.7864], ["O", 0.6102, 0.1086, 0.857], ["O", 0.4806, 0.476, 0.6405], ["Si", 0.1426, 0.7965, 0.6747], ["O", 0.8586, 0.2492, 0.9593], ["O", 0.4259, 0.0051, 0.9283], ["O", 0.3189, 0.4726, 0.6841], ["O", 0.7388, 0.8302, 0.7831], ["N", 0.3298, 0.9467, 0.7912], ["Si", 0.3411, 0.0926, 0.9308], ["O", 0.2771, 0.4975, 0.8801], ["O", 0.9341, 0.0752, 0.7053], ["O", 0.0602, 0.1733, 0.8562], ["O", 0.9858, 0.0582, 0.765], ["O", 0.1618, 0.1471, 0.6791], ["O", 0.6605, 0.8313, 0.9608], ["Hf", 0.0779, 0.3704, 0.8702], ["Si", 0.2836, 0.0155, 0.8198], ["Hf", 0.8402, 0.486, 0.8805], ["O", 0.7953, 0.1223, 0.641], ["Hf", 0.8137, 0.7001, 0.7055], ["O", 0.6373, 0.6561, 0.6879], ["Si", 0.8186, 0.4369, 0.7185], ["Hf", 0.473, 0.0441, 0.703], ["O", 0.1257, 0.3143, 0.6401], ["Si", 0.1626, 0.3786, 0.7605], ["Hf", 0.1528, 0.498, 0.6657]]}, "structure_after_r2scan": {"lattice_angstrom": [[9.567, 5.524, 0.0], [-9.567, 5.524, 0.0], [0.0, 0.0, 46.751]], "sites_fractional": [["Ga", 0.9998, 0.4991, 0.5988], ["Ga", 0.1622, 0.8294, 0.6024], ["Ga", 0.9946, 0.9958, 0.6004], ["Ga", 0.1642, 0.3326, 0.6007], ["Ga", 0.3301, 0.664, 0.6021], ["Ga", 0.3348, 0.1683, 0.5989], ["Ga", 0.4965, 0.4944, 0.6003], ["Ga", 0.6617, 0.8349, 0.6021], ["Ga", 0.4962, 0.9992, 0.5969], ["Ga", 0.6724, 0.3376, 0.5966], ["Ga", 0.833, 0.6646, 0.6013], ["Ga", 0.8288, 0.162, 0.5997], ["N", 0.1652, 0.6663, 0.5867], ["N", 0.3284, 0.9978, 0.5869], ["N", 0.166, 0.1654, 0.5874], ["N", 0.331, 0.4959, 0.5863], ["N", 0.4942, 0.8316, 0.586], ["N", 0.5016, 0.3336, 0.5851], ["N", 0.6648, 0.667, 0.5885], ["N", 0.8282, 0.997, 0.586], ["N", 0.6657, 0.1648, 0.5851], ["N", 0.8368, 0.5031, 0.5846], ["N", 0.998, 0.8314, 0.5873], ["N", 0.9956, 0.3291, 0.5867], ["Ga", 0.1673, 0.6673, 0.5451], ["Ga", 0.3317, 0.999, 0.5446], ["Ga", 0.1663, 0.1668, 0.5451], ["Ga", 0.333, 0.4996, 0.545], ["Ga", 0.4991, 0.8321, 0.5446], ["Ga", 0.5, 0.3341, 0.5439], ["Ga", 0.6668, 0.6672, 0.5457], ["Ga", 0.8322, 0.9991, 0.5447], ["Ga", 0.6673, 0.1664, 0.5437], ["Ga", 0.8346, 0.5015, 0.5437], ["Ga", 0.9998, 0.8328, 0.5454], ["Ga", 0.9995, 0.3327, 0.5447], ["N", 0.0, 0.5, 0.5309], ["N", 0.1667, 0.8333, 0.5309], ["N", 0.0, 0.0, 0.5309], ["N", 0.1667, 0.3333, 0.5309], ["N", 0.3333, 0.6667, 0.5309], ["N", 0.3333, 0.1667, 0.5309], ["N", 0.5, 0.5, 0.5309], ["N", 0.6667, 0.8333, 0.5309], ["N", 0.5, 0.0, 0.5309], ["N", 0.6667, 0.3333, 0.5309], ["N", 0.8333, 0.6667, 0.5309], ["N", 0.8333, 0.1667, 0.5309], ["Ga", 0.0, 0.5, 0.489], ["Ga", 0.1667, 0.8333, 0.489], ["Ga", 0.0, 0.0, 0.489], ["Ga", 0.1667, 0.3333, 0.489], ["Ga", 0.3333, 0.6667, 0.489], ["Ga", 0.3333, 0.1667, 0.489], ["Ga", 0.5, 0.5, 0.489], ["Ga", 0.6667, 0.8333, 0.489], ["Ga", 0.5, 0.0, 0.489], ["Ga", 0.6667, 0.3333, 0.489], ["Ga", 0.8333, 0.6667, 0.489], ["Ga", 0.8333, 0.1667, 0.489], ["N", 0.1667, 0.6667, 0.4754], ["N", 0.3333, 1.0, 0.4754], ["N", 0.1667, 0.1667, 0.4754], ["N", 0.3333, 0.5, 0.4754], ["N", 0.5, 0.8333, 0.4754], ["N", 0.5, 0.3333, 0.4754], ["N", 0.6667, 0.6667, 0.4754], ["N", 0.8333, 1.0, 0.4754], ["N", 0.6667, 0.1667, 0.4754], ["N", 0.8333, 0.5, 0.4754], ["N", 0.0, 0.8333, 0.4754], ["N", 1.0, 0.3333, 0.4754], ["Ga", 0.1667, 0.6667, 0.4335], ["Ga", 0.3333, 1.0, 0.4335], ["Ga", 0.1667, 0.1667, 0.4335], ["Ga", 0.3333, 0.5, 0.4335], ["Ga", 0.5, 0.8333, 0.4335], ["Ga", 0.5, 0.3333, 0.4335], ["Ga", 0.6667, 0.6667, 0.4335], ["Ga", 0.8333, 1.0, 0.4335], ["Ga", 0.6667, 0.1667, 0.4335], ["Ga", 0.8333, 0.5, 0.4335], ["Ga", 0.0, 0.8333, 0.4335], ["Ga", 1.0, 0.3333, 0.4335], ["N", 0.0, 0.5, 0.4198], ["N", 0.1667, 0.8333, 0.4198], ["N", 0.0, 0.0, 0.4198], ["N", 0.1667, 0.3333, 0.4198], ["N", 0.3333, 0.6667, 0.4198], ["N", 0.3333, 0.1667, 0.4198], ["N", 0.5, 0.5, 0.4198], ["N", 0.6667, 0.8333, 0.4198], ["N", 0.5, 0.0, 0.4198], ["N", 0.6667, 0.3333, 0.4198], ["N", 0.8333, 0.6667, 0.4198], ["N", 0.8333, 0.1667, 0.4198], ["Ga", 0.0, 0.5, 0.3779], ["Ga", 0.1667, 0.8333, 0.3779], ["Ga", 0.0, 0.0, 0.3779], ["Ga", 0.1667, 0.3333, 0.3779], ["Ga", 0.3333, 0.6667, 0.3779], ["Ga", 0.3333, 0.1667, 0.3779], ["Ga", 0.5, 0.5, 0.3779], ["Ga", 0.6667, 0.8333, 0.3779], ["Ga", 0.5, 0.0, 0.3779], ["Ga", 0.6667, 0.3333, 0.3779], ["Ga", 0.8333, 0.6667, 0.3779], ["Ga", 0.8333, 0.1667, 0.3779], ["N", 0.1667, 0.6667, 0.3642], ["N", 0.3333, 1.0, 0.3642], ["N", 0.1667, 0.1667, 0.3642], ["N", 0.3333, 0.5, 0.3642], ["N", 0.5, 0.8333, 0.3642], ["N", 0.5, 0.3333, 0.3642], ["N", 0.6667, 0.6667, 0.3642], ["N", 0.8333, 1.0, 0.3642], ["N", 0.6667, 0.1667, 0.3642], ["N", 0.8333, 0.5, 0.3642], ["N", 0.0, 0.8333, 0.3642], ["N", 1.0, 0.3333, 0.3642], ["H", 0.3333, 1.0, 0.3424], ["H", 0.1667, 0.1667, 0.3424], ["H", 0.3333, 0.5, 0.3424], ["H", 0.5, 0.8333, 0.3424], ["H", 0.6667, 0.6667, 0.3424], ["H", 0.6667, 0.1667, 0.3424], ["H", 0.8333, 0.5, 0.3424], ["H", 0.0, 0.8333, 0.3424], ["H", 1.0, 0.3333, 0.3424], ["Ga", 0.0062, 0.5023, 0.0012], ["Ga", 0.1678, 0.8312, 0.9986], ["Ga", 0.0008, 0.9994, 0.9997], ["Ga", 0.1671, 0.3322, 0.0005], ["Ga", 0.34, 0.6728, 0.0009], ["Ga", 0.3339, 0.1636, 0.9996], ["Ga", 0.499, 0.4999, 0.9985], ["Ga", 0.6657, 0.8355, 0.0021], ["Ga", 0.5106, 0.0026, 0.0016], ["Ga", 0.6663, 0.3374, 0.0041], ["Ga", 0.8326, 0.6653, 0.9974], ["Ga", 0.8326, 0.1747, 0.9981], ["N", 0.1683, 0.6685, 0.014], ["N", 0.3368, 0.9957, 0.0127], ["N", 0.167, 0.1643, 0.0133], ["N", 0.3339, 0.5013, 0.0131], ["N", 0.5047, 0.8359, 0.016], ["N", 0.495, 0.3325, 0.0145], ["N", 0.6676, 0.6671, 0.0136], ["N", 0.8357, 0.0071, 0.0124], ["N", 0.6717, 0.1736, 0.0155], ["N", 0.84, 0.5055, 0.0132], ["N", 0.0024, 0.8319, 0.0128], ["N", 0.0009, 0.3355, 0.0143], ["Ga", 0.1669, 0.6674, 0.0556], ["Ga", 0.3335, 0.999, 0.055], ["Ga", 0.1666, 0.1662, 0.0552], ["Ga", 0.3339, 0.5002, 0.055], ["Ga", 0.5006, 0.8336, 0.0566], ["Ga", 0.4981, 0.3332, 0.0558], ["Ga", 0.6667, 0.6661, 0.0551], ["Ga", 0.834, 0.0019, 0.0549], ["Ga", 0.668, 0.1673, 0.0563], ["Ga", 0.8353, 0.5021, 0.0555], ["Ga", 0.0002, 0.8325, 0.0548], ["Ga", 0.9997, 0.3333, 0.0556], ["N", 0.0, 0.5, 0.0692], ["N", 0.1667, 0.8333, 0.0692], ["N", 0.0, 0.0, 0.0692], ["N", 0.1667, 0.3333, 0.0692], ["N", 0.3333, 0.6667, 0.0692], ["N", 0.3333, 0.1667, 0.0692], ["N", 0.5, 0.5, 0.0692], ["N", 0.6667, 0.8333, 0.0692], ["N", 0.5, 0.0, 0.0692], ["N", 0.6667, 0.3333, 0.0692], ["N", 0.8333, 0.6667, 0.0692], ["N", 0.8333, 0.1667, 0.0692], ["Ga", 0.0, 0.5, 0.1111], ["Ga", 0.1667, 0.8333, 0.1111], ["Ga", 0.0, 0.0, 0.1111], ["Ga", 0.1667, 0.3333, 0.1111], ["Ga", 0.3333, 0.6667, 0.1111], ["Ga", 0.3333, 0.1667, 0.1111], ["Ga", 0.5, 0.5, 0.1111], ["Ga", 0.6667, 0.8333, 0.1111], ["Ga", 0.5, 0.0, 0.1111], ["Ga", 0.6667, 0.3333, 0.1111], ["Ga", 0.8333, 0.6667, 0.1111], ["Ga", 0.8333, 0.1667, 0.1111], ["N", 0.1667, 0.6667, 0.1248], ["N", 0.3333, 1.0, 0.1248], ["N", 0.1667, 0.1667, 0.1248], ["N", 0.3333, 0.5, 0.1248], ["N", 0.5, 0.8333, 0.1248], ["N", 0.5, 0.3333, 0.1248], ["N", 0.6667, 0.6667, 0.1248], ["N", 0.8333, 1.0, 0.1248], ["N", 0.6667, 0.1667, 0.1248], ["N", 0.8333, 0.5, 0.1248], ["N", 0.0, 0.8333, 0.1248], ["N", 1.0, 0.3333, 0.1248], ["Ga", 0.1667, 0.6667, 0.1667], ["Ga", 0.3333, 1.0, 0.1667], ["Ga", 0.1667, 0.1667, 0.1667], ["Ga", 0.3333, 0.5, 0.1667], ["Ga", 0.5, 0.8333, 0.1667], ["Ga", 0.5, 0.3333, 0.1667], ["Ga", 0.6667, 0.6667, 0.1667], ["Ga", 0.8333, 1.0, 0.1667], ["Ga", 0.6667, 0.1667, 0.1667], ["Ga", 0.8333, 0.5, 0.1667], ["Ga", 0.0, 0.8333, 0.1667], ["Ga", 1.0, 0.3333, 0.1667], ["N", 0.0, 0.5, 0.1804], ["N", 0.1667, 0.8333, 0.1804], ["N", 0.0, 0.0, 0.1804], ["N", 0.1667, 0.3333, 0.1804], ["N", 0.3333, 0.6667, 0.1804], ["N", 0.3333, 0.1667, 0.1804], ["N", 0.5, 0.5, 0.1804], ["N", 0.6667, 0.8333, 0.1804], ["N", 0.5, 0.0, 0.1804], ["N", 0.6667, 0.3333, 0.1804], ["N", 0.8333, 0.6667, 0.1804], ["N", 0.8333, 0.1667, 0.1804], ["Ga", 0.0, 0.5, 0.2222], ["Ga", 0.1667, 0.8333, 0.2222], ["Ga", 0.0, 0.0, 0.2222], ["Ga", 0.1667, 0.3333, 0.2222], ["Ga", 0.3333, 0.6667, 0.2222], ["Ga", 0.3333, 0.1667, 0.2222], ["Ga", 0.5, 0.5, 0.2222], ["Ga", 0.6667, 0.8333, 0.2222], ["Ga", 0.5, 0.0, 0.2222], ["Ga", 0.6667, 0.3333, 0.2222], ["Ga", 0.8333, 0.6667, 0.2222], ["Ga", 0.8333, 0.1667, 0.2222], ["N", 0.1667, 0.6667, 0.2359], ["N", 0.3333, 1.0, 0.2359], ["N", 0.1667, 0.1667, 0.2359], ["N", 0.3333, 0.5, 0.2359], ["N", 0.5, 0.8333, 0.2359], ["N", 0.5, 0.3333, 0.2359], ["N", 0.6667, 0.6667, 0.2359], ["N", 0.8333, 1.0, 0.2359], ["N", 0.6667, 0.1667, 0.2359], ["N", 0.8333, 0.5, 0.2359], ["N", 0.0, 0.8333, 0.2359], ["N", 1.0, 0.3333, 0.2359], ["H", 0.3333, 1.0, 0.2577], ["H", 0.1667, 0.1667, 0.2577], ["H", 0.3333, 0.5, 0.2577], ["H", 0.5, 0.8333, 0.2577], ["H", 0.6667, 0.6667, 0.2577], ["H", 0.6667, 0.1667, 0.2577], ["H", 0.8333, 0.5, 0.2577], ["H", 0.0, 0.8333, 0.2577], ["H", 1.0, 0.3333, 0.2577], ["O", 0.5322, 0.0549, 0.6391], ["O", 0.023, 0.8092, 0.6902], ["O", 0.7812, 0.5452, 0.7326], ["Hf", 0.4955, 0.6426, 0.6609], ["O", 0.7607, 0.3814, 0.9163], ["N", 0.5339, 0.747, 0.9013], ["Si", 0.8343, 0.4838, 0.6503], ["Hf", 0.5039, 0.8612, 0.9349], ["O", 0.0839, 0.3604, 0.8235], ["Si", 0.646, 0.9991, 0.6522], ["O", 0.5181, 0.2271, 0.6825], ["N", 0.8074, 0.6671, 0.9565], ["Hf", 0.0261, 0.8396, 0.9254], ["Hf", 0.147, 0.1195, 0.7234], ["N", 0.2662, 0.7127, 0.9108], ["O", 0.6804, 0.0758, 0.9103], ["O", 0.8839, 0.0058, 0.8227], ["Hf", 0.6427, 0.193, 0.9378], ["Si", 0.8309, 0.9392, 0.757], ["Si", 0.9334, 0.0187, 0.8575], ["N", 0.6892, 0.3403, 0.6371], ["O", 0.0011, 0.3083, 0.773], ["O", 0.9812, 0.481, 0.7337], ["Hf", 0.7081, 0.7504, 0.8817], ["O", 0.9275, 0.8805, 0.8683], ["Hf", 0.9897, 0.1481, 0.6633], ["O", 0.7988, 0.0143, 0.873], ["N", 0.3529, 0.7269, 0.963], ["O", 0.9775, 0.4832, 0.6391], ["O", 0.0426, 0.3486, 0.9129], ["O", 0.424, 0.1558, 0.8311], ["Si", 0.9811, 0.3885, 0.8028], ["O", 0.296, 0.1102, 0.9624], ["Hf", 0.6368, 0.4731, 0.9358], ["O", 0.7128, 0.4263, 0.8509], ["O", 0.2025, 0.0027, 0.9129], ["O", 0.616, 0.928, 0.8095], ["O", 0.4233, 0.9542, 0.7417], ["O", 0.981, 0.3153, 0.687], ["O", 0.205, 0.9983, 0.7435], ["O", 0.6748, 0.7561, 0.8394], ["O", 0.3066, 0.9344, 0.6877], ["O", 0.837, 0.4912, 0.6853], ["O", 0.3449, 0.735, 0.8593], ["Si", 0.7381, 0.1212, 0.8779], ["Si", 0.0989, 0.5861, 0.7574], ["Hf", 0.0862, 0.1666, 0.805], ["O", 0.0362, 0.5454, 0.7898], ["O", 0.149, 0.6601, 0.6842], ["O", 0.1286, 0.2981, 0.7308], ["Si", 0.7208, 0.8693, 0.8145], ["O", 0.2415, 0.3202, 0.7815], ["Hf", 0.1797, 0.7443, 0.8706], ["O", 0.0445, 0.5373, 0.863], ["O", 0.1293, 0.3105, 0.9626], ["O", 0.0699, 0.5171, 0.957], ["O", 0.1638, 0.8318, 0.641], ["O", 0.223, 0.5442, 0.7563], ["O", 0.6996, 0.5759, 0.8965], ["O", 0.618, 0.0099, 0.6862], ["Hf", 0.5462, 0.0005, 0.7795], ["Si", 0.5386, 0.2094, 0.6483], ["O", 0.7503, 0.03, 0.7503], ["O", 0.9556, 0.9416, 0.9616], ["Si", 0.0249, 0.3485, 0.9465], ["O", 0.9696, 0.0013, 0.6383], ["O", 0.4847, 0.2476, 0.9221], ["O", 0.838, 0.6247, 0.6395], ["O", 0.2135, 0.8975, 0.8452], ["Hf", 0.6313, 0.2475, 0.8297], ["O", 0.9985, 0.6955, 0.8976], ["Si", 0.798, 0.8154, 0.9509], ["O", 0.6018, 0.0296, 0.9665], ["Si", 0.2669, 0.9107, 0.7586], ["O", 0.8395, 0.8422, 0.7324], ["N", 0.3166, 0.6284, 0.6407], ["O", 0.8355, 0.8475, 0.9172], ["O", 0.1326, 0.7782, 0.9559], ["N", 0.6186, 0.8443, 0.6414], ["O", 0.8308, 0.3165, 0.8149], ["Hf", 0.3619, 0.3151, 0.6775], ["O", 0.3478, 0.2603, 0.7176], ["O", 0.1593, 0.747, 0.7506], ["O", 0.7464, 0.2714, 0.7221], ["O", 0.1742, 0.0603, 0.8109], ["O", 0.5039, 0.4893, 0.9598], ["Si", 0.2037, 0.6784, 0.9451], ["O", 0.3907, 0.1964, 0.6379], ["Hf", 0.9084, 0.2227, 0.7254], ["Si", 0.3675, 0.6633, 0.888], ["O", 0.8608, 0.2841, 0.874], ["O", 0.6594, 0.3439, 0.9655], ["O", 0.6077, 0.1846, 0.7875], ["O", 0.6186, 0.1017, 0.8562], ["O", 0.4874, 0.4821, 0.6405], ["Si", 0.1545, 0.8051, 0.6749], ["O", 0.863, 0.2511, 0.9594], ["O", 0.4325, 0.0082, 0.9302], ["O", 0.3267, 0.4782, 0.6846], ["O", 0.7539, 0.83, 0.7832], ["N", 0.3341, 0.9442, 0.7916], ["Si", 0.3479, 0.0961, 0.931], ["O", 0.2831, 0.4963, 0.8809], ["O", 0.9403, 0.0792, 0.7055], ["O", 0.0686, 0.1739, 0.8567], ["O", 0.9946, 0.0612, 0.7652], ["O", 0.1707, 0.1568, 0.6794], ["O", 0.6649, 0.8298, 0.9608], ["Hf", 0.0844, 0.3706, 0.8705], ["Si", 0.2899, 0.014, 0.8202], ["Hf", 0.8463, 0.484, 0.8811], ["O", 0.8004, 0.1267, 0.6412], ["Hf", 0.8235, 0.7026, 0.7052], ["O", 0.6458, 0.6559, 0.6878], ["Si", 0.8271, 0.4413, 0.719], ["Hf", 0.4838, 0.0534, 0.7041], ["O", 0.1282, 0.3191, 0.64], ["Si", 0.1709, 0.3805, 0.7608], ["Hf", 0.1588, 0.5022, 0.6663]]}, "definitions": "The barrier for holes is the channel's valence edge less the insulator's, and that for electrons is the insulator's conduction edge less the channel's. By our own rule, the glass's valence edge passes over one filled level for every 20 anions, which in oxides usually puts it 0.2 to 0.7 eV under the highest, and with nitrogen can put it further. Its conduction edge passes over up to as many empty levels that are spread over fewer than ten atoms.", "run_times": ["r²SCAN and HSE06 on the channel's crystal (4 atoms): 11 s on 16 vCPUs (Intel Xeon).", "melt, quench and vibrations of the glass with PET-MAD, 6 runs (110 atoms): 925 to 1,493 s each on 4 vCPUs (Intel Xeon).", "r²SCAN relaxation of the glass in the DFT code, 6 runs (110 atoms): 160 to 501 s each on 16 vCPUs (AMD EPYC).", "levels of the glass in the DFT code, once with HSE06 and twice with dielectric-dependent PBE0, 6 runs (110 atoms): 530 to 707 s each on 16 vCPUs (AMD EPYC, Intel Xeon).", "melt and quench of the insulator on the channel with PET-MAD, 10 runs (287 atoms): 1,069 to 3,709 s each on 16 vCPUs (AMD EPYC, Intel Xeon).", "r²SCAN relaxation of the stack in the DFT code, 10 runs (377 atoms): 346 to 1,302 s each on 16 vCPUs (AMD EPYC, Intel Xeon)."]}